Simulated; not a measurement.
{"formula": "BaSr(CO3)2", "space_group": "C2/c", "property": "quasiparticle band gap", "method": {"name": "G₀W₀ from r²SCAN, without phonons or spin–orbit coupling, but for the values that name the coupling", "program": "dft", "known_error": "In our tests on 11 crystals to which it gave over 7 eV, G₀W₀ from r²SCAN missed the measured band gap by 0.45 eV on average and by up to 0.9, and was too wide in all five oxides and too narrow in three of four fluorides."}, "notes": ["For the gap with spin–orbit coupling, each band edge is moved as the coupling moves it in r²SCAN.", "Excitons absorb light below this gap: by some tens of meV in a covalent semiconductor, by up to several tenths of an eV in an oxide, and by 1 to 4 eV where molecular ions or separate groups, such as NO₂⁻ or VO₄³⁻, hold them.", "The DFT code gives the quasiparticle levels, and our own scripts extrapolate them in plane waves and k-points and interpolate them onto a denser mesh of k-points.", "Coordinates of k are in the reciprocal axes of the conventional cell."], "structure": {"cell": {"a": 8.672, "b": 10.243, "c": 7.024, "beta": 111.14}, "sites": [["Ba", "4e", 0, 0.1452, 0.25], ["Sr", "4e", 0, 0.5985, 0.25], ["C", "8f", 0.2475, 0.3802, 0.28], ["O", "8f", 0.1074, 0.3809, 0.1302], ["O", "8f", 0.1711, 0.2266, 0.6656], ["O", "8f", 0.1997, 0.0135, 0.6187]], "relaxed_in": "r²SCAN", "starting_structure": "a calculated one from the Alexandria database"}, "values": {"band_gap_eV": 8.04, "gap_type": "indirect", "valence_top_at": "zone-boundary point k = (0, 1, 0)", "conduction_bottom_at": "Γ", "least_direct_gap_eV": 8.19, "least_direct_gap_at": "Γ", "numerical_error_eV": 0.11, "quasiparticle_weight_at_valence_top": 0.8, "quasiparticle_weight_at_conduction_bottom": 0.87, "gap_between_the_same_states_in_r²SCAN_eV": 5.42, "gap_between_the_same_states_with_bare_exchange_eV": 15.3, "band_gap_with_spin_orbit_eV": 8.04, "least_direct_gap_with_spin_orbit_eV": 8.2}, "ground_state": {"method": "r²SCAN", "program": "dft", "energy_above_hull_meV_per_atom": 15, "band_gap_eV": 5.42, "magnetic_order": "none"}, "notes_on_the_results": {"notes": ["On 24 k-points, with the screening and the empty bands cut off at 100 eV, G₀W₀'s gap is an unconverged 7.36 eV. Extrapolating the mesh, from 8 and 24 points, changes that by 0.00 eV. Extrapolating the basis, by runs with harder PAW files and cutoffs of up to 260 eV on a coarser mesh, and by a remainder that is fitted to higher cutoffs in small cells, changes it by +0.68 eV. The numerical error is about ±0.11 eV, mostly from the basis.", "Leaving out phonons usually makes so wide a gap wider than the real one, but G₀W₀ itself can fall short here, and the two errors then partly cancel: against measured gaps with the phonons' narrowing removed, G₀W₀ from r²SCAN was 0.3 eV too narrow in MgO and 0.9 in LiF.", "Spin–orbit coupling changes r²SCAN's gap by under 0.02 eV."]}, "run_times": {"this_property": ["G₀W₀@r²SCAN quasiparticle energies with their ground state, 4 runs (20 atoms): from 14 s (2 k-points, 725 bands, 100 eV screening cutoff) to 71 s (2 k-points, 1,464 bands, 165 eV screening cutoff) on 4 vCPUs (Intel Xeon), summing to 2.5 min.", "G₀W₀@r²SCAN quasiparticle energies with their ground state, 2 runs (20 atoms): 37 s (24 k-points, 725 bands, 100 eV screening cutoff) and 61 s (2 k-points, 2,834 bands, 260 eV screening cutoff) on 16 vCPUs (Intel Xeon).", "r²SCAN single point with band energies (20 atoms, 36 k-points, bands at 6 k-points): 15 s on 4 vCPUs (Intel Xeon).", "r²SCAN+SOC single point with band energies (20 atoms, 36 k-points, with a search for the band edges over many further k-points): 19 s on 16 vCPUs (Intel Xeon).", "Together these used 42 vCPU-minutes."]}}